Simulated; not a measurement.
{"fragment": "Ni(dmap)", "formula": "NiC5H12NO", "abbreviations": {"dmap": "1-dimethylamino-2-propoxide, C5H12NO"}, "face": "NiSi(111)", "about": "Part of a network of reactions for the thermal atomic layer deposition of NiSi on itself. The slab was cut from the crystal at rev-vdW-DF2's lattice (a = 5.156, b = 3.364, c = 5.600 Å), and is 8.2 Å thick, with its lowest 57% of atoms held and Ni and Si outermost. In rev-vdW-DF2 it had the lowest surface energy, by only 1 to 3%, of 39 endings of 9 low-index faces that aren't polar, each in its smallest cell, at chemical potentials midway between those of the film's equilibria with its two neighbouring solids. In rev-vdW-DF2's tests of this slab with Cl, CO and an adatom, a finer k-mesh than the energies' moved an energy of adsorption by up to 0.01 eV (0.8%), a wider cell (where the site was the same) by 0.009 eV (0.7%), and more held layers by 0.03 eV (2.3%), where the percentages are of those energies' mean size.", "method": "Plane-wave PAW DFT. rev-vdW-DF2 made the structures and vibrations, from starts that learned potentials proposed, and r²SCAN+rVV10, optB88-vdW and RPBE are single points on those structures. optB88-vdW is close kin to rev-vdW-DF2, so their agreement shows little, and RPBE has no dispersion, so it binds large fragments too weakly. A star marks what is adsorbed. Each fragment is alone in its cell on a clean face, where a film that grows is crowded and rough. Energies are electronic, with no zero-point energy unless they say so. The slab is Ni42Si48, with its lowest 51 atoms held, in a cell of 1.16 nm² by 25 Å, with a dipole correction. Its k-mesh is 2×2 shifted for structures and 3×3 shifted for energies, which are extrapolated from a Gaussian smearing of 0.2 eV. Each energy had a search for lower electronic states. rev-vdW-DF2's also tested for a magnet, and the other methods have spin only where it found one. Free molecules and solids were relaxed in rev-vdW-DF2 too, in cells and meshes of their own, and each method has one cutoff for them and the slab. Atoms count as bonded within 1.22 times the sum of their covalent radii plus 0.1 Å, and hollows of different stacking aren't told apart. Wavenumbers are with the slab held still, so by the reduced mass the stretch of a bond to one of its atoms is too low, by up to about half where that atom is much the lighter.", "search": "The learned potential PET-MAD relaxed 112 starts, which were made by docking it at random sites. It then tried 96 changes to the lowest. Another learned potential relaxed 144 more starts. DFT relaxed 5 of the proposed structures.", "known_errors": ["Against 9 binding energies of H, O and small molecules on Ru, Rh and Ir, derived from measurements, the mean absolute error was 0.33 eV (29% of the mean size) in rev-vdW-DF2, 0.49 (43%) in r²SCAN+rVV10, 0.33 (29%) in optB88-vdW and 0.29 (25%) in RPBE. In rev-vdW-DF2, all of them were too strong. RPBE's error is mostly that of NH₃ and two alkanes, which it binds too weakly or not at all. In rev-vdW-DF2, 7 differences between them of over 0.2 eV (0.61 on average) were 25% off, and 100% had the right sign. So rev-vdW-DF2 missed our pass mark (0.2 eV and 25%, with differences under 50% off and 85% right in sign). Trends between faces are barely tested. No measured case had a halogen, a precursor or a large ligand, or was on Mo or a compound.", "In all 26 whole reactions that were checked against tabulated enthalpies (of metal halides, carbonyls and RuO₄), all four methods put the way from the gaseous precursor to the film too far uphill, by a mean 1.6 to 1.9 eV a molecule (47% to 57% of the mean size). Their spread doesn't show this error, and how it's shared among the steps is unknown.", "A random 75 early fragments were searched again, about three times as hard and from another seed. In rev-vdW-DF2 that found a state over 0.1 eV lower (3% of a mean formation energy) in 6 of them, by at most 0.8 eV. The larger ones among them had had about 50 to 65 starts on PET-MAD, where later ones have 112."], "formation_energy_eV": {"reaction": "Ni(solid) + 5 CH4(g) + H2O(g) + NH3(g) → Ni(dmap)* + 6.5 H2(g)", "rev-vdW-DF2": 1.55, "r²SCAN+rVV10": 1.8, "optB88-vdW": 1.4, "RPBE": 3.9, "range": "2.50 eV, 116% of their mean size (0.40 eV without RPBE)", "signs": "agree"}, "in_rev-vdW-DF2": {"bonded": "Ni to 2 Ni and 3 Si; O to 1 Si", "bonds_to_the_slab_Å": {"Ni1–Si(s)": [2.27, 2.29, 2.29], "Ni1–Ni(s)": [2.52, 2.7], "O8–Si(s)": [1.68]}, "own_bonds_Å": {"C2–C6": 1.52, "C6–O8": 1.44, "C6–C9": 1.55, "Ni1–N12": 2.06, "C9–N12": 1.5, "N12–C13": 1.49, "N12–C17": 1.49}, "bader_charge_e": -0.81, "bader_charges_e": {"Ni1": -0.1, "C2": 0.03, "C6": 0.48, "O8": -1.32, "C9": 0.27, "N12": -0.91, "C13": 0.29, "C17": 0.29}, "work_function_eV": {"clean": 4.92, "with_it": 3.78}, "d_band_centre_of_the_bonded_atoms_when_clean_eV": -2.1, "largest_move_of_a_slab_atom_Å": 0.15, "poses_and_their_eV_above_it_on_the_structures_mesh": [["Ni to 2 Ni and 3 Si; O to 1 Si", 0.0], ["Ni to 2 Ni and 3 Si; O to 1 Si", 0.22], ["Ni to 1 Ni and 3 Si; O to 1 Si", 0.24], ["Ni to 2 Ni and 3 Si; O to 1 Si", 0.28], ["Ni to 1 Ni and 3 Si; O to 2 Si", 0.42]], "structure_Å": "Ni1 0.00 0.00 0.57; C2 -2.29 3.08 3.69; H3 -1.41 3.06 4.35; H4 -3.17 2.76 4.26; H5 -2.44 4.11 3.35; C6 -2.08 2.17 2.49; H7 -1.22 2.55 1.90; O8 -3.26 2.26 1.67; C9 -1.81 0.70 2.88; H10 -2.53 0.05 2.35; H11 -1.97 0.57 3.97; N12 -0.44 0.16 2.57; C13 -0.36 -1.20 3.17; H14 -1.15 -1.83 2.74; H15 -0.50 -1.14 4.27; H16 0.61 -1.64 2.94; C17 0.60 1.01 3.21; H18 0.40 1.11 4.29; H19 1.58 0.54 3.06; H20 0.62 2.00 2.75; Ni(s) 1.24 0.92 -1.42; Si(s) -0.79 1.78 -0.63; Si(s) -1.13 -1.78 -0.24; Ni(s) -2.54 0.11 -0.36; Si(s) 2.11 -0.75 0.12; Si(s) -3.13 2.41 0.00"}, "run_times": ["a search for a fragment's poses with the learned potential PET-MAD (110 atoms): 758 s on 16 vCPUs (Intel Xeon).", "relaxations with a learned potential, and not DFT (110 atoms): 35 s on one shared H100.", "rev-vdW-DF2 relaxation of a slab, 6 runs (90 to 110 atoms): 40 to 440 s each on 16 vCPUs (AMD EPYC, Intel Xeon).", "rev-vdW-DF2 single point on a slab, with a search for lower electronic states, 3 runs (90 to 110 atoms): 27 to 402 s each on 16 vCPUs (AMD EPYC).", "r²SCAN+rVV10 single point on a slab, with a search for lower electronic states, 2 runs (90 to 110 atoms): 126 to 249 s each on 16 vCPUs (AMD EPYC, Intel Xeon).", "optB88-vdW single point on a slab, with a search for lower electronic states, 2 runs (90 to 110 atoms): 44 to 166 s each on 16 vCPUs (AMD EPYC).", "RPBE single point on a slab, with a search for lower electronic states, 2 runs (90 to 110 atoms): 29 to 49 s each on 16 vCPUs (AMD EPYC).", "rev-vdW-DF2 force constants of an adsorbate by finite differences in the DFT code, 4 runs (110 atoms): 423 to 2,034 s each on 16 vCPUs (AMD EPYC, Intel Xeon)."]}